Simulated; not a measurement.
{"formula": "AgMnOS", "space_group": "P4/nmm", "property": "magnetic moments under pressure", "method": {"name": "r²SCAN, from cells of slightly less and more volume with the shape and atoms relaxed, at 0 K", "program": "dft", "known_error": "In our tests of r²SCAN on three strongly magnetic metals, the net moment's fall with pressure was within 12% of the measured one in two of them, but three times too small in YFe₂, and in 29 crystals whose d ln m/d ln V was 1 or more, another meta-GGA found no magnetic order in half, and typically differed by a factor of two in the rest."}, "notes": ["The remaining notes are on the crystal's structure and ground state.", "Without a U, r²SCAN can turn an insulating sulfide or selenide with moments into a metal, as r²SCAN did GaV₄S₈ in our tests, though most such metals had no gap in HSE06 either.", "r²SCAN can give a metal moments that are too large, or that the real one lacks, and can choose the wrong order."], "caution": "Some of these results are doubtful; see the notes after them.", "values": {"log_moment_slope_with_log_volume": 0.18, "hydrostatic_bulk_modulus_GPa": 73.3}, "structure": {"origin_choice": 2, "cell": {"a": 3.721, "c": 9.369}, "sites": [["Ag", "2c", 0.25, 0.25, 0.3543], ["Mn", "2c", 0.25, 0.25, 0.9216], ["O", "2a", 0.75, 0.25, 0], ["S", "2c", 0.25, 0.25, 0.6671]], "relaxed_in": "r²SCAN", "starting_structure": "a calculated one from the Open Quantum Materials Database"}, "ground_state": {"method": "r²SCAN", "program": "dft", "energy_above_hull_meV_per_atom": 88, "magnetic_order": "antiferromagnetic"}, "notes_on_the_results": {"notes": ["With 2% less and more volume (steps of 0.02 in ln V), and the shape and atoms relaxed, in the same magnetic order, the pressure changes by +1.56 and −1.37 GPa, which is a bulk modulus of 73.3 GPa. Each 1% of volume changes a by 0.17% and c by 0.65%.", "The integral of the spin density's size, which is 1.08 μB per atom, changes by −0.36% when squeezed and by +0.36% when stretched, so d ln m/d ln V is 0.18.", "Its elastic constants didn't settle whether the structure is mechanically stable, and these results are for it with its symmetry kept."]}, "run_times": {"this_property": ["r²SCAN relaxation in a fixed cell, 5 runs (16 atoms, 507 k-points, spin-polarised): from 21 s (3 steps) to 27 s (4 steps) on 16 vCPUs (AMD EPYC), summing to 1.9 min."]}}